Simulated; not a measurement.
{"formula": "C4H9FNO3P", "space_group": "P2_12_12_1", "property": "orbital make-up of the electronic states", "method": {"name": "r²SCAN+rVV10, with Löwdin's projections of the states", "program": "our DFT code", "known_error": "In our tests on 61 crystals, our DFT code and VASP agreed within 0.05 eV on a centre and 1 point on a share nine times in ten, but another choice of orbitals often changes a share by 10 to 60% of itself, and typically moves a centre by 0.1 eV, or by 0.3 for an early metal's d and 0.7 for a metal's p."}, "notes": ["Our DFT code projects the states on free atoms' orbitals, made orthogonal by Löwdin's method, and our own script averages over energy, so counts and shares are approximate.", "A shell's centre is the mean energy of the middle 80% of its filled states, over all its element's atoms, and its marks are the means around their 10% and 90% points. Its count includes its share of the bonds, so a formally empty shell has one too.", "What a shell has below the lowest energy that is counted, as in the 2s bands of N, O and F, is left out, so its count can be short.", "Energies are from the valence-band top, and states are counted down to −12 eV. A shell may have gaps between its marks, so its centre is a mean and needn't be a level. Weight in a distant band can pull a mark far out, and the centre too.", "The shares of the highest filled and the lowest empty state are means over any states that are degenerate with them. Those within 0.3 eV can differ, since a flatter band nearby can outweigh that state.", "The rest of the states lies in shells that aren't named, such as most elements' outer s, or in no orbital, as between the atoms.", "The remaining notes are on the crystal's structure and ground state.", "In a crystal of molecules, the gap in r²SCAN+rVV10 was typically 35 to 45% narrower than by G₀W₀ in our tests."], "structure": {"cell": {"a": 6.713, "b": 8.546, "c": 10.969}, "sites": [["C", "4a", 0.0019, 0.0546, 0.4995], ["C", "4a", 0.0387, 0.4586, 0.2628], ["C", "4a", 0.179, 0.5944, 0.0775], ["C", "4a", 0.2191, 0.4813, 0.182], ["H", "4a", -0.004, 0.5699, 0.304], ["H", "4a", 0.0322, 0.1493, 0.5637], ["H", "4a", 0.0718, 0.3754, 0.3351], ["H", "4a", 0.0724, 0.6567, 0.592], ["H", "4a", 0.1568, 0.7104, 0.1172], ["H", "4a", 0.1893, 0.749, 0.7101], ["H", "4a", 0.1609, 0.471, 0.7379], ["H", "4a", 0.1984, 0.2713, 0.0756], ["H", "4a", 0.1905, 0.3977, 0.5183], ["P", "4a", 0.2222, 0.0075, 0.4076], ["O", "4a", 0.1248, 0.8932, 0.3059], ["O", "4a", 0.1357, 0.0914, 0.9792], ["O", "4a", 0.2046, 0.8442, 0.8506], ["N", "4a", 0.2083, 0.6733, 0.6367], ["F", "4a", 0.0458, 0.4205, 0.9294]], "relaxed_in": "r²SCAN+rVV10", "starting_structure": "a measured one from the Crystallography Open Database"}, "values": {"filled_shells": {"C 2p": {"electrons_per_atom": 2.8, "centre_eV": -4.59, "lower_mark_eV": -8.3, "upper_mark_eV": -1.2}, "H 1s": {"electrons_per_atom": 0.6, "centre_eV": -5.09, "lower_mark_eV": -9.0, "upper_mark_eV": -1.6}, "P 3p": {"electrons_per_atom": 1.3, "centre_eV": -4.65, "lower_mark_eV": -9.2, "upper_mark_eV": -1.8}, "O 2p": {"electrons_per_atom": 4.9, "centre_eV": -2.17, "lower_mark_eV": -6.2, "upper_mark_eV": -0.3}, "N 2p": {"electrons_per_atom": 4.0, "centre_eV": -6.3, "lower_mark_eV": -8.3, "upper_mark_eV": -2.6}, "F 2p": {"electrons_per_atom": 5.3, "centre_eV": -4.21, "lower_mark_eV": -7.2, "upper_mark_eV": -1.7}}, "shares_within_0.3_eV_of_the_valence_band_top_percent": {"O 2p": 64, "C 2p": 19, "F 2p": 5, "H 1s": 5, "N 2p": 2, "P 3p": 1, "the rest": 5}, "shares_within_0.3_eV_of_the_conduction_band_bottom_percent": {"H 1s": 37, "C 2p": 23, "P 3p": 3, "O 2p": 3, "F 2p": 1, "the rest": 33}, "shares_of_the_highest_filled_state_percent": {"O 2p": 68, "C 2p": 17, "F 2p": 6, "H 1s": 4, "P 3p": 1, "the rest": 4}, "shares_of_the_lowest_empty_state_percent": {"H 1s": 40, "C 2p": 22, "P 3p": 2, "O 2p": 2, "F 2p": 1, "the rest": 32}}, "ground_state": {"method": "r²SCAN+rVV10", "program": "our DFT code", "energy_above_hull_meV_per_atom": 175, "magnetic_order": "none"}, "run_times": {"this_property": ["Our DFT code, r²SCAN+rVV10 single point with density of states (76 atoms, 36 k-points, 315-point k-mesh for the density of states): 2.0 min on 16 vCPUs (AMD EPYC)."]}}